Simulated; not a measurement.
{"formula": "Bi2NiTiO6", "space_group": "P2_1/c", "property": "refractive index and optical absorption", "method": {"name": "r²SCAN+U by independent particles, moved to HSE06's gap, without excitons, local fields, phonons or spin–orbit coupling", "program": "dft", "known_error": "We have no test on magnets, and in our tests on 54 other crystals with direct gaps over 1.2 eV, it missed the refractive index measured below the gap by 3% on average."}, "notes": ["In a magnet one shift for all transitions is crude, and those within an ion's own shell, which colour many such crystals, are missing. If p, d or f levels of Bi form a band edge, spin–orbit coupling mixes them, which can brighten a weak or forbidden transition, though not one that parity forbids, and can shrink the spread between polarisations.", "Spin–orbit coupling, which is left out, narrows the band gap by an estimated 0.35 eV, and may move the onsets by as much. A solar cell's efficiency could be far from this one.", "The onsets share the error of HSE06's gap. In our tests on 44 magnetic insulators of 3d metals, HSE06 missed the measured gap, mostly an edge of absorption, by 0.7 eV on average, and was usually too wide.", "The remaining notes are on the crystal's structure and ground state.", "In our tests on oxides of divalent Mn or Ni, the gap in r²SCAN with a U was mostly too narrow, by up to 1.8 eV.", "With spin–orbit coupling a gap in r²SCAN+U is usually too narrow, so it needn't be nearer the real one than the gap without.", "r²SCAN+U can choose the wrong magnetic order, or give one to a crystal that really has none."], "caution": "The crystal's structure or ground state is in some doubt; see the notes after the results.", "values": {"refractive_index_at_long_wavelengths": 2.54, "electronic_permittivity": 6.45, "refractive_index_at_589_nm": 2.67, "refractive_index_at_589_nm_by_polarisation": {"along b": 2.65, "perpendicular to the ab plane": 2.66, "along a": 2.7}, "birefringence_at_long_wavelengths": 0.039, "birefringence_at_589_nm": 0.046, "abbe_number": 16, "onset_of_direct_absorption_at_1_per_μm_eV": 3.55, "onset_above_band_gap_eV": 0.21, "onset_of_direct_absorption_at_10_per_μm_eV": 3.83, "direct_absorption_at_589_nm_per_μm": 0, "efficiency_of_an_ideal_solar_cell_0.5_μm_thick_by_direct_absorption_percent": 1.1}, "structure": {"cell": {"a": 5.427, "b": 5.673, "c": 9.455, "beta": 124.51}, "sites": [["Bi", "4e", 0.2405, 0.0498, 0.7491], ["Ni", "2a", 0, 0, 0], ["Ti", "2d", 0.5, 0, 0.5], ["O", "4e", 0.1563, 0.1886, 0.4551], ["O", "4e", 0.2675, 0.7074, 0.4515], ["O", "4e", 0.3542, 0.0294, 0.2558]], "relaxed_in": "r²SCAN+U (U = 2.4 eV on Ni and 1.4 eV on Ti)", "starting_structure": "a calculated one from the Alexandria database"}, "ground_state": {"method": "r²SCAN+U", "program": "dft", "energy_above_hull_meV_per_atom": 37, "magnetic_order": "antiferromagnetic"}, "notes_on_the_results": {"notes": ["Every transition is moved up by 0.72 eV, which makes the least direct gap 3.35 eV, as in HSE06. That is also its band gap, to within 0.02 eV.", "The transition across r²SCAN+U's least direct gap is weak: its Kane energy 2|p|²/m is 0.14 eV, as a mean over polarisations. The first transition at that point whose mean Kane energy is 1 eV or more lies 0.31 eV higher.", "Some polarisation reaches 1 per μm at 3.49 eV, and at 3.69 eV all of them do, a spread of 0.20 eV. The first polarisation lies at 14° from a and the last along b, 90° apart.", "Up to 10 eV, the mean ε₂, smoothed by 0.1 eV, has a peak of 9.5 at 6.1 eV.", "The remaining notes are on the crystal's structure and ground state.", "The ground state's band edges weren't searched for again with spin–orbit coupling, so its gap with that may be too wide."]}, "run_times": {"this_property": ["HSE06 single point with band energies (40 atoms, 18 k-points, bands at 7 k-points, spin-polarised): 74 s on 32 vCPUs (AMD EPYC).", "r²SCAN+U single point with independent-particle optics (40 atoms, 96 k-points, 340 bands, k·p interpolation between the k-points, spin-polarised): 4.3 min on 16 vCPUs (AMD EPYC).", "r²SCAN+U single point with independent-particle optics (40 atoms, 96 k-points, 1 k-point for the optics, 100 empty bands, spin-polarised): 94 s on 16 vCPUs (AMD EPYC).", "Together these used 2.2 vCPU-hours."]}}